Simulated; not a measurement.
{"formula": "Al2SeO6", "space_group": "Pnnm", "property": "surface energy and band edges", "of": {"face": "(1 0 1)", "termination": "O, with AlO at 0.75 Å beneath it as cut"}, "method": {"name": "r²SCAN on a slab, with HSE06 for the band edges that are marked so", "program": "dft", "known_error": "In our tests on ten faces, ionisation energies were on average 0.4 eV off in HSE06 and 0.8 in r²SCAN, and up to 1.1 and 1.7 too low (MgO), and seven faces' affinities 0.3 and 0.4 eV off on average, and up to 0.9 and 1.2; the surface energy is untested."}, "notes": ["The cut breaks 9.2 Al–O (1.86 Å) bonds per nm², for the two new faces together.", "The slab is bare and stoichiometric. A learned potential (PET-OMat) chose its cut and starting positions, from which r²SCAN relaxed it, with its middle held. A reconstruction may have been missed.", "The remaining notes are on the crystal's structure and ground state.", "The gap in r²SCAN is typically 20 to 30% too narrow, by our tests."], "values": {"surface_energy_J_per_m2": 1.02, "ionisation_energy_eV": 7.95, "electron_affinity_eV": 4.48, "ionisation_energy_hse06_eV": 8.85, "electron_affinity_hse06_eV": 4.03, "gap_at_face_eV": 3.47, "tensile_surface_stress_averaged_over_directions_N_per_m": -0.7, "outer_atoms_move_out_from_slab_middle_A": {"O": -0.1}}, "structure": {"cell": {"a": 4.474, "b": 4.775, "c": 7.928}, "sites": [["Al", "4e", 0, 0, 0.1912], ["Se", "2c", 0, 0.5, 0], ["O", "4g", 0.1995, 0.1852, 0], ["O", "8h", 0.2257, 0.6632, 0.163]], "relaxed_in": "r²SCAN", "starting_structure": "a calculated one from the Alexandria database", "slab": {"atoms": 90, "thickness_A": 19.5, "surface_cell": {"a": 4.77, "b": 9.1, "gamma": 90.0}}}, "ground_state": {"method": "r²SCAN", "program": "dft", "energy_above_hull_meV_per_atom": 38, "magnetic_order": "none"}, "run_times": {"this_property": ["The learned potential PET-OMat, first guess at the structure, which DFT may not use (18 atoms): 9 s on 4 vCPUs (Intel Xeon).", "The learned potential PET-OMat, screening and relaxations of candidate slabs, 3 runs (at most 128 atoms): from 78 s (1 face) to 7.4 min (12 faces) on 16 vCPUs, summing to 10 min.", "r²SCAN relaxation in a fixed cell, 6 runs (cell with vacuum): from 21 s (90 atoms, 8 k-points, 4 steps) to 43 s (72 atoms, 9 k-points, 13 steps) on 16 vCPUs (AMD EPYC), summing to 2.9 min.", "r²SCAN single point, 6 runs (cell with vacuum): from 11 s (54 atoms, 15 k-points) to 39 s (108 atoms, 16 k-points) on 16 vCPUs (AMD EPYC), summing to 2.2 min.", "r²SCAN single point, 6 runs: from 10 s (18 atoms, 90 k-points) to 32 s (54 atoms, 6 k-points, cell with vacuum) on 4 vCPUs (AMD EPYC), summing to 2.3 min.", "r²SCAN single point with band energies, 3 runs (cell with vacuum): from 42 s (90 atoms, 15 k-points, bands at 18 k-points) to 69 s (108 atoms, 16 k-points, bands at 20 k-points) on 16 vCPUs (AMD EPYC), summing to 3.0 min.", "r²SCAN single point with band energies, 2 runs (18 atoms, bands at 1 k-point): 9 s (32 k-points) and 9 s (75 k-points) on 4 vCPUs (AMD EPYC).", "HSE06 single point (18 atoms, 32 k-points): 15 s on 16 vCPUs (AMD EPYC).", "HSE06 single point, 3 runs (cell with vacuum): from 46 s to 59 s (both of those: 54 atoms, 6 k-points) on 16 vCPUs (AMD EPYC), summing to 2.6 min.", "Together these used 5.8 vCPU-hours.", "These runs were for 3 cuts of its faces together."]}}